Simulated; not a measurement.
{"formula": "Pr3Pt3Sb4", "space_group": "I-43d", "property": "optical response and colour of a metal", "method": {"name": "r²SCAN", "program": "our DFT code", "known_error": "In our tests on 21 metals, its reflectance near 633 nm missed the measured one by 4 percentage points in the median, but by 19 to 28 in copper, TiN and AuAl₂, and in an earlier test by 38 in VN."}, "notes": ["The spectrum is that of independent particles, without local fields or spin–orbit coupling. The free electrons' damping isn't calculated, but taken as 0.1 eV. The transitions between bands are smeared by 0.1 eV, and their lifetimes, which would smooth peaks and dips, are left out.", "A reflectance is a flat surface's at normal incidence, and the colour is that of its mirror reflection in daylight. They and ε are means over polarisations. The film is free-standing and has that mean ε, and the sunlight is AM1.5G. The sphere is far smaller than the wavelength, and a value for a range is a mean over photon energy. The dip is the lowest clear local minimum from 390 to 750 nm, and its place is only rough.", "The 4f electrons of Pr are held in the core, so every transition from or to them is missing.", "The lowest plasmon is taken as the first energy at which ε₁ rises through zero with an ε₂ under 2, or under 5 if that zero is sharp. The strongest peak of energy loss can lie far higher. Over 8 eV ε₁ often grazes zero, so the plasmon can be many eV wide, and another zero could have counted. Its energy hasn't been tested against measurement.", "The remaining notes are on the crystal's structure and ground state.", "Pr is calculated as trivalent, with its 4f electrons held in the core, so their moment and levels are left out. Its PAW file is pslibrary's, regenerated with an added f projector that was set by agreement with VASP.", "The ground state's values with spin–orbit coupling are our DFT code's without it, plus the changes that VASP finds in r²SCAN, since our DFT code can't add it with our PAW files that hold 4f electrons in the core."], "caution": "The crystal's structure or ground state is in some doubt; see the notes after the results.", "structure": {"cell": {"a": 9.991}, "sites": [["Pr", "12a", 0.375, 0, 0.25], ["Pt", "12b", 0.875, 0, 0.25], ["Sb", "16c", 0.0783, 0.0783, 0.0783]], "relaxed_in": "r²SCAN", "starting_structure": "a calculated one from the Materials Project"}, "values": {"unscreened_plasma_energy_of_free_electrons_eV": 1.47, "lowest_plasmon_eV": 14.07, "interband_onset_eV": null, "reflectance_percent": {"450 nm": 41, "550 nm": 43, "633 nm": 38, "650 nm": 37}, "permittivity_at_633_nm": {"ε1": 12, "ε2": 9.6}, "dip_in_reflectance": {"wavelength_nm": 450, "reflectance_percent": 41}, "interband_ε2": {"0.5 eV": 95, "0.75 eV": 23, "1 eV": 14, "1.25 eV": 9.9, "1.5 eV": 7.1, "2 eV": 10, "3 eV": 15, "5 eV": 8.6}, "colour_CIELAB": {"L*": 71, "a*": -5, "b*": 0, "C*": 5}, "sunlight_absorbed_by_an_opaque_piece_percent": 55, "daylight_through_a_10_nm_film_percent": 30, "absorption_of_a_small_sphere_in_water_um2_per_um3": {"400 to 700 nm": 9.6, "700 to 1350 nm": 9.0}, "mean_interband_ε2_from_800_to_2500_nm": 24}, "ground_state": {"method": "r²SCAN", "program": "our DFT code", "energy_above_hull_meV_per_atom": 38, "magnetic_order_without_4f_moments": "none"}, "notes_on_the_results": {"notes": ["The mean ε₁ first rises through zero at 1.18 eV, but with an ε₂ of 8.6 that is too damped to count as a plasmon. The lowest zero that is sharp, or has little loss, is the plasmon at 14.07 eV.", "Up to 8 eV, the mean ε₂ of the transitions between bands has a local peak of 19 at 3.4 eV. It is already over 1 at 0.3 eV, the lowest energy that is looked at, so no onset is given. A clear window, in which it stays under 1 just above the plasmon, is looked for only where the plasmon lies under 5 eV.", "Between 0.5 and 5 eV, a small sphere of it in water absorbs with its most prominent peak at 1.15 eV, where its cross-section for each volume is 13 μm² per μm³ and ε is −1.6 + 8.8i. By 5 eV that cross-section has risen further, to 60. The sphere's plasmon needs ε₁ near −3.5 and a small ε₂.", "The remaining notes are on the crystal's structure and ground state.", "Spin–orbit coupling takes the ground state's density of states at the Fermi level from 0.70 to 0.50 per eV per atom. So large a change may come from a sharp peak, and is then unreliable."]}, "run_times": {"this_property": ["Our DFT code, r²SCAN single point with independent-particle optics (20 atoms, 5×5×5 k-mesh, 346 bands, k·p interpolation between the k-points): 3.1 min on 4 vCPUs (AMD EPYC)."]}}